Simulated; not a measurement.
{"subject": "InGaZnO₄ with Be on 6.25% of the Zn sites (7.7×10²⁰ cm⁻³)", "series": ["Dopants on 6.25% of the Zn sites of InGaZnO₄ (7.7×10²⁰ cm⁻³)", "Be on Zn in InGaZnO₄"], "host": {"name": "InGaZnO₄", "space_group": "R3m", "conventional_vectors_ang": {"a": [-1.655, 2.867, 0.0], "b": [3.311, 0.0, 0.0], "c": [0.0, 0.0, -25.765]}, "about": "Its lattice was relaxed beforehand in our DFT code, with r²SCAN. It's a crystal with its Ga and Zn in separate layers. Real IGZO has those mixed, and in transistors is mostly amorphous.", "conduction_edge_at": "Γ", "valence_edge_at": "0.33 of the way from Γ to Z"}, "cell": {"about": "One neutral dopant in a periodic cell with the undoped lattice, so the dopants form an ordered array, all of them substitutional, with no pairs, clusters or compensating defects. It doesn't show whether so much can be dissolved, or how much of it would be active in a real sample. In particular, one neutral dopant can't form a negative DX centre by taking another's electron.", "formula": "Zn15In16Ga16O64Be", "nearest_dopants_apart_ang": 11.5, "vectors_ang": [[-6.621, 3.823, 8.588], [6.621, 3.823, 8.588], [0.0, 7.646, -8.588]]}, "structure": {"method": "r²SCAN in VASP 6.6.1 (our patched build), on a k-mesh of 3×3×3, through Γ, with our own optimiser. PBEsol first relaxed 6 starts with no symmetry in a cell of 63 atoms: the dopant on its site, with its neighbours moved out or in, with a bond broken in either of two ways, and shaken. r²SCAN then relaxed the lowest few there, each with the symmetry that it nearly had, and the best once more with no symmetry and a bond stretched. The lowest, and up to three others that might be lower at this concentration, were then relaxed in this cell. A form with less symmetry is taken only if it's lower by about 0.03 eV. In r²SCAN, a dopant whose valence differs from the replaced atom's began with a moment, and unless one is given lost it, or was lower without it. A hybrid's own relaxation, which wasn't run, might trap a carrier that this leaves free.", "site": "Zn site, beside 4 O", "point_group": "3m", "keeps_the_site's_symmetry": true, "dopant's_move_ang": 0.06, "bonds_ang": ["O 1.710", "O 1.743", "O 1.743", "O 1.743"], "the_replaced_atom's_bonds_ang": ["O 1.969", "O 1.993", "O 1.993", "O 1.993"], "atoms_near_the_dopant_ang": ["Be 0.000 0.000 0.000", "O 0.000 0.000 -1.710", "O 1.427 -0.824 0.570", "O -1.427 -0.824 0.570", "O 0.000 1.647 0.570", "O 0.000 0.000 2.761", "Ga 1.620 -0.935 2.576", "Ga -1.620 -0.935 2.576", "Ga 0.000 1.871 2.576", "Zn 1.614 2.801 0.085", "Zn -1.619 -2.798 0.085", "Zn -1.614 2.801 0.085", "Zn -3.233 -0.003 0.085", "Zn 1.619 -2.798 0.085", "Zn 3.233 -0.003 0.085", "In 1.644 -0.949 -2.905", "In -1.644 -0.949 -2.905", "In 0.000 1.898 -2.905", "O 1.654 2.869 -1.891", "O -1.658 -2.867 -1.891", "O -1.654 2.869 -1.891", "O -3.311 -0.002 -1.891", "O 1.657 -2.867 -1.891", "O 3.311 -0.002 -1.891", "O 0.000 -3.829 0.626", "O 3.316 1.915 0.626", "O -3.316 1.915 0.626", "O -1.652 -2.836 2.526", "O 1.630 2.849 2.526", "O -3.282 -0.013 2.526", "O -1.630 2.849 2.526", "O 1.652 -2.836 2.526", "O 3.282 -0.013 2.526"]}, "lattice_strain": {"method": "r²SCAN in VASP 6.6.1 (our patched build): the doped cell's stress, less the undoped cell's and corrected for the plane waves' cutoff and the forces left on its atoms, over the host's stiffness. This is the strain that would free the cell, to first order, averaged over the dopant's orientations. It includes the free carriers' own effect. The bands below are at the undoped lattice, and the gap's further change is the undoped host's under this strain, in r²SCAN.", "known_error": "Against measured lattices, for 17 dopants in Si, Ge, diamond, GaAs, GaSb and two oxides, the median error in the strain over the dopants' density was 0.25 Å³, or 9%, with every sign right, which passed our check. In those oxides, Nb's in SrTiO₃ was 1% too large, and Sn's in In₂O₃ 37% too small. It has no layered host.", "mean_linear_strain_percent": -0.266, "by_axis_percent": {"across c": -0.166, "along c": -0.465}, "linear_strain_over_the_dopants'_density_ang3": -3.47, "gap's_further_change_eV": 0.036}, "bands": {"method": "Each method is a self-consistent run in VASP 6.6.1 (our patched build) on the structure above, with a Gaussian smearing of 0.08 eV and no spin–orbit coupling. Our own script unfolds its orbitals by projecting them on the host's Bloch states. A doped cell's band edge is where most of the weight of the host's edge state has gone, so the dopant's own states may lie in the gap beyond it. Where the dopant splits degenerate states, an edge or valley is the mean of those that fold onto one k-point of the cell. Changes are from the same cell with no dopant, and an edge's own shift is against the mean potential at the cores of the host's atoms beyond the dopant's neighbours. A share on an atom is that of the weight within all the atoms' spheres. Carriers count as free where over half of their orbital (or 35%, if that gives a whole number of them) lies on the host's few states nearest the edge, or nearly all on its nearest dozen, and the edge itself holds some. Two filled orbitals that share one such state evenly count as one. The plane waves reach 430 eV, with the PAW files Be_GW, Ga_d_GW, In_d_GW, O_GW and Zn_GW. The array folds host states near the conduction edge onto each other, and the dopant's self-consistent potential mixes them. The scattering potential is the root-mean-square matrix element between those that first become nearly level, about 1.09 eV from the edge and 0.60 Å⁻¹ apart, times the cell's volume. Where a second band is nearly level at the same wavevector, the mean includes the element with it too, which may be zero by symmetry. In the Born approximation the rate of scattering between them goes as its square. It isn't a mobility, and says nothing of scattering between other states. It's left out where the dopant mixes them strongly with further levels.", "known_error": "For 11 isovalent dopants in tetrahedral hosts and In₂O₃, HSE06's change of gap, with the lattice free, always had the measured sign, and a median error of 0.02 eV, or 18% (15 to 34% in the meta-GGAs). It missed our check on the differences between one host's dopants. In our tests on F in ZnO and Al in Si, a cutoff of 620 eV with finer grids moved the meta-GGAs' change of gap, Fermi level and mass by at most 1%. For Al in 54 atoms of Si, a finer k-mesh moved HSE06's by 3%, 1% and under 1%. The array's shape matters. For 147 dopants in two shapes of cell, scaled to one concentration, r²SCAN's change of gap differed by a median of 0.012 eV (28% of it), and for one in ten by over 0.04 eV, or more than its own size. ", "r²SCAN, a meta-GGA": {"k_mesh": "3×3×3, through Γ", "spin": "It was run without spin.", "outcome": "It gives no free carriers.", "undoped_gap_eV": 1.746, "gap_change_eV": 0.04, "conduction_edge": {"shift_eV": 0.007, "weight_kept_percent": 100, "on_the_dopant_percent": 0.3}, "valence_edge": {"shift_eV": -0.033, "weight_kept_percent": 88, "on_the_dopant_percent": 0.1}, "gap_between_the_cell's_filled_and_empty_bands_at_the_k_points_run_eV": 1.786, "conduction_band_at_the_level_that_one_electron_for_each_dopant_would_reach": {"slope_over_the_undoped_band's": 0.99, "with_only_the_seven_nearest_put_down_to_the_array": 0.99, "with_the_array's_own_slowing": 0.99, "weight_kept_percent": 99, "on_the_dopant_percent": 0.2, "on_the_replaced_atom_when_undoped_percent": 0.5}, "scattering_potential_for_electrons_eV_ang3": 18.0}, "TASK, a meta-GGA made for band gaps": {"k_mesh": "3×3×3, through Γ", "spin": "It was run without spin.", "outcome": "It gives no free carriers.", "undoped_gap_eV": 2.672, "gap_change_eV": 0.035, "conduction_edge": {"shift_eV": 0.001, "weight_kept_percent": 100, "on_the_dopant_percent": 0.3}, "valence_edge": {"shift_eV": -0.034, "weight_kept_percent": 89, "on_the_dopant_percent": 0.1}, "gap_between_the_cell's_filled_and_empty_bands_at_the_k_points_run_eV": 2.707, "conduction_band_at_the_level_that_one_electron_for_each_dopant_would_reach": {"slope_over_the_undoped_band's": 0.99, "with_only_the_seven_nearest_put_down_to_the_array": 0.99, "with_the_array's_own_slowing": 0.98, "weight_kept_percent": 99, "on_the_dopant_percent": 0.1, "on_the_replaced_atom_when_undoped_percent": 0.5}, "scattering_potential_for_electrons_eV_ang3": 19.0}, "LAK, a meta-GGA made for gaps and bonding": {"k_mesh": "3×3×3, through Γ", "spin": "It was run without spin.", "outcome": "It gives no free carriers.", "undoped_gap_eV": 1.978, "gap_change_eV": 0.038, "conduction_edge": {"shift_eV": 0.005, "weight_kept_percent": 100, "on_the_dopant_percent": 0.3}, "valence_edge": {"shift_eV": -0.033, "weight_kept_percent": 88, "on_the_dopant_percent": 0.1}, "gap_between_the_cell's_filled_and_empty_bands_at_the_k_points_run_eV": 2.016, "conduction_band_at_the_level_that_one_electron_for_each_dopant_would_reach": {"slope_over_the_undoped_band's": 0.99, "with_only_the_seven_nearest_put_down_to_the_array": 0.99, "with_the_array's_own_slowing": 0.99, "weight_kept_percent": 99, "on_the_dopant_percent": 0.2, "on_the_replaced_atom_when_undoped_percent": 0.5}, "scattering_potential_for_electrons_eV_ang3": 20.0}, "no_result": {"HSE06": "It wasn't run in this cell."}, "agreement": "The methods agree on the number of free carriers. At the undoped lattice the gap widens in r²SCAN, TASK and LAK."}, "run_times": ["PBEsol relaxation of a doped cell in VASP, 6 runs (63 atoms): 222 to 397 s each on 8 vCPUs (AMD EPYC, Intel Xeon).", "r²SCAN relaxation of a doped cell in VASP, 3 runs (63 to 112 atoms): 1,642 to 4,885 s each on 32 vCPUs (AMD EPYC, Intel Xeon).", "r²SCAN bands of the doped cell in VASP (112 atoms): 1,519 s on 32 vCPUs (AMD EPYC).", "r²SCAN bands of the undoped cell in VASP (112 atoms): 1,329 s on 32 vCPUs (Intel Xeon).", "TASK bands of the doped cell in VASP (112 atoms): 2,452 s on 32 vCPUs (AMD EPYC).", "TASK bands of the undoped cell in VASP (112 atoms): 3,031 s on 32 vCPUs (AMD EPYC).", "LAK bands of the doped cell in VASP (112 atoms): 1,598 s on 32 vCPUs (AMD EPYC).", "LAK bands of the undoped cell in VASP (112 atoms): 1,080 s on 32 vCPUs (Intel Xeon).", "r²SCAN stress of the doped cell in VASP (112 atoms): 2,087 s on 32 vCPUs (Intel Xeon).", "r²SCAN stress of the undoped cell in VASP (112 atoms): 1,818 s on 32 vCPUs (AMD EPYC)."]}